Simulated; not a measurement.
{"formula": "NiF2", "space_group": "P4_2/mnm", "property": "the elastic constants, and the bulk, shear and Young's moduli", "method": {"name": "small strains, starting from the crystal as relaxed in r²SCAN+D4", "program": "our DFT code", "run_in": "r²SCAN+D4", "as_run": ["Our DFT code strained the relaxed crystal, in r²SCAN+D4."], "in_general": "The cell is strained slightly along each independent direction, its atoms are relaxed, and the elastic constants are read from the stresses, in the ground state's own method and magnetic order. The moduli are Hill's means for a dense polycrystal at 0 K. They say how a perfect crystal gives at first, and nothing of when it yields or breaks. Our DFT code, VASP or ABINIT gives the forces and stresses, and our own scripts fit the constants to them. Outside our DFT code they also relax the atoms, and they correct VASP's stress for its cutoff."}, "notes": ["Our DFT code strained the relaxed crystal, in r²SCAN+D4."], "caution": "Some of these results are doubtful; see the notes after them.", "structure": {"cell": {"a": 4.636, "c": 3.057}, "sites": [["Ni", "2a", 0, 0, 0], ["F", "4f", 0.3027, 0.3027, 0]], "relaxed_in": "r²SCAN+D4", "starting_structure": "a measured one from the Crystallography Open Database"}, "values": {"bulk_modulus_in_GPa": 129, "shear_modulus_in_GPa": 40, "Young's_modulus_in_GPa": 109}, "notes_on_the_results": {"notes": ["Elastic constants in GPa (atoms relaxed under strains of about 1%, x along a and y in the plane of a and b): C₁₁ = 145, C₁₂ = 125, C₁₃ = 101, C₃₃ = 226, C₄₄ = 44.5, C₆₆ = 106.", "A polycrystal, by Hill's mean: bulk modulus 129 GPa, shear modulus 40.3 GPa, Young's modulus 109 GPa, Poisson's ratio 0.36. The crystal is so anisotropic that the mean is only a rough guide, since Reuss's and Voigt's bounds put the shear modulus between 28.9 and 51.6 GPa.", "A scan of these strained cells with the program dftd4 found no sharp step in D4."]}, "run_times": {"this_calculation": ["Our DFT code, r²SCAN+D4 relaxation in a fixed cell for the elastic constants, 2 runs (6 atoms, 300 k-points, spin-polarised): 50 s (5 steps) and 53 s (4 steps) on 16 vCPUs (Intel Xeon).", "Our DFT code, r²SCAN+D4 relaxation in a fixed cell for the elastic constants, 3 runs (6 atoms, 300 k-points, spin-polarised): from 23 s (1 step) to 41 s (4 steps) on 4 vCPUs (Intel Xeon), summing to 1.7 min.", "dftd4, D4 dispersion coefficients under strain (6 atoms): 1 s on 4 vCPUs (Intel Xeon).", "Together these used 34 vCPU-minutes."]}}